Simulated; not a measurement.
{"formula": "Sc2MnAl3", "space_group": "R-3m", "property": "Bader charges", "method": {"name": "r²SCAN, with Bader's analysis of the density", "program": "our DFT code", "known_error": "In our tests on over 100 crystals, our DFT code's and VASP's mean charges of an element differed by 0.01 e in the median, and by about 0.3 e at most, in perchlorates, where our DFT code's match a calculation with all the electrons."}, "notes": ["A Bader charge is not an oxidation state: in a salt it's usually smaller, and in an alloy it also counts how the atoms share the space.", "Our own script averages the atoms' charges, and gives any maximum of the density on a bond between two like atoms of a non-metal or metalloid to those atoms.", "Electrons between the atoms, as in an electride, count as an atom's unless the density has a maximum there.", "The remaining notes are on the crystal's structure and ground state.", "r²SCAN can give a metal moments that are too large, or that the real one lacks, and can choose the wrong order."], "caution": "The crystal's structure or ground state is in some doubt; see the notes after the results.", "values": {"mean_charges_e": {"Sc": 1.4, "Mn": -1.06, "Al": -0.58}, "mean_basin_volumes_Å3": {"Sc": 12.6, "Mn": 21.1, "Al": 20.0}}, "structure": {"cell": {"a": 5.365, "c": 12.798}, "sites": [["Sc", "6c", 0, 0, 0.3733], ["Mn", "3a", 0, 0, 0], ["Al", "9d", 0.5, 0, 0.5]], "relaxed_in": "r²SCAN", "starting_structure": "a calculated one, made by putting other elements into a structure from the Materials Project or the Crystallography Open Database and relaxing it with the learned potential PET-OMat"}, "ground_state": {"method": "r²SCAN", "program": "our DFT code", "energy_above_hull_meV_per_atom": 0, "magnetic_order": "antiferromagnetic", "kind_of_order_is_decided_in_this_method": false}, "notes_on_the_results": {"notes": ["The remaining notes are on the crystal's structure and ground state.", "The magnetic order is undecided, since the lowest states are too close to rank with confidence.", "In its magnetic order, a distortion strains the crystal by up to 0.2% and shifts atoms by up to 0.02 Å, which is averaged out in the structure that is given."]}, "run_times": {"this_property": ["Our DFT code, r²SCAN single point with Bader charges (24 atoms, 256 k-points, spin-polarised): 1.8 min on 16 vCPUs (AMD EPYC)."]}}